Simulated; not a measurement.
{"formula": "RbAsPo2", "space_group": "R-3m", "property": "spin–orbit splittings at the band edges", "method": {"name": "r²SCAN with spin–orbit coupling", "program": "dft", "known_error": "In our tests on 11 semiconductors with no atom heavier than tellurium, r²SCAN's split-off energies were typically 5% under the measured ones (in Carrier and Wei, arXiv:cond-mat/0403409), while its gaps are usually too narrow, and its spin splittings have had only one test against measurement (Sakano et al., arXiv:1205.3005)."}, "notes": ["The bands, and so the gap, were made self-consistent with spin–orbit coupling, with no atom moved.", "The remaining notes are on the crystal's structure and ground state.", "Nearly all the compounds of Po from which the hull is built are copies of like elements' compounds, so a missing competing phase is likelier than usual.", "Without spin–orbit coupling, the gap in r²SCAN+rVV10 of a compound of Pb, Bi or Po can be far wider than the real one, as it is in PbTe and Bi₂Te₃.", "With spin–orbit coupling a gap in r²SCAN+rVV10 is usually too narrow, so it needn't be nearer the real one than the gap without."], "values": {"r²SCAN_gap_without_the_coupling_eV": 0.28, "r²SCAN_gap_with_the_coupling_eV": 0.0}, "structure": {"cell": {"a": 4.373, "c": 26.114}, "sites": [["Rb", "3a", 0, 0, 0], ["As", "3b", 0, 0, 0.5], ["Po", "6c", 0, 0, 0.2291]], "relaxed_in": "r²SCAN+rVV10", "starting_structure": "a guess, made by putting other elements into a structure that a learned potential had relaxed, and scaling its cell"}, "ground_state": {"method": "r²SCAN+rVV10", "program": "dft", "energy_above_hull_meV_per_atom": 162, "magnetic_order": "none"}, "notes_on_the_results": {"notes": ["With the coupling any gap is under 0.05 eV in this functional, so there are no band edges to tell of.", "HSE06 with the coupling keeps a gap, of 0.07 eV.", "The remaining notes are on the crystal's structure and ground state.", "Another structure of this formula, one built by analogy with a form of RbAsTe₂, in space group P-1, lies 47 meV per atom below the crystal."]}, "run_times": {"this_property": ["r²SCAN single point, 2 runs (4 atoms): 6 s (81 k-points) and 11 s (338 k-points) on 4 vCPUs (Intel Xeon).", "r²SCAN single point with band energies, 2 runs (4 atoms, 196 k-points): 16 s (bands at 18 k-points) and 19 s (bands at 89 k-points) on 4 vCPUs (Intel Xeon).", "r²SCAN+SOC single point with band energies (4 atoms, 100 k-points, with a search for the band edges over many further k-points): 52 s on 16 vCPUs (Intel Xeon).", "Together these used 17 vCPU-minutes."]}}